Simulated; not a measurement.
{"formula": "La6P2Se3S", "space_group": "C2/m", "property": "orbital make-up of the electronic states", "method": {"name": "r²SCAN+rVV10, with Löwdin's projections of the states", "program": "our DFT code", "known_error": "In our tests on 61 crystals, our DFT code and VASP agreed within 0.05 eV on a centre and 1 point on a share nine times in ten, but another choice of orbitals often changes a share by 10 to 60% of itself, and typically moves a centre by 0.1 eV, or by 0.3 for an early metal's d and 0.7 for a metal's p."}, "notes": ["Our DFT code projects the states on free atoms' orbitals, made orthogonal by Löwdin's method, and our own script averages over energy, so counts and shares are approximate.", "A shell's centre is the mean energy of the middle 80% of its filled states, over all its element's atoms, and its marks are the means around their 10% and 90% points. Its count includes its share of the bonds, so a formally empty shell has one too.", "Energies are from the Fermi level, and states are counted down to −12 eV, or −17 for La 5d, P 3p, Se 4p and S 3p. A shell may have gaps between its marks, so its centre is a mean and needn't be a level. Weight in a distant band can pull a mark far out, and the centre too.", "Densities of states are of both spins, and are converged to about 5%, except beside narrow peaks and in dips. Those at the Fermi level are averaged over about 0.1 eV, so beside a steep edge they take in its tail.", "The rest of the states lies in shells that aren't named, such as most elements' outer s, or in no orbital, as between the atoms. Most metals' empty p shells aren't projected on, so their neighbours' counts and shares take in part of that weight.", "The d shell of La is wide enough to take in part of the neighbours' states, so its weight in the filled states and at the Fermi level can be too high.", "The f shell of La is empty in the free atom, so its count is mixed in from other states, and its weight in the filled states and at the Fermi level depends much on the projection.", "These states are calculated without spin–orbit coupling, which would split Se 4p."], "structure": {"cell": {"a": 18.652, "b": 4.253, "c": 8.564, "beta": 103.93}, "sites": [["La", "4i", 0.1639, 0, 0.5936], ["La", "4i", 0.1707, 0, 0.074], ["La", "4i", 0.4959, 0, 0.2573], ["P", "4i", 0.3341, 0, 0.1683], ["Se", "2a", 0, 0, 0], ["Se", "4i", 0.3336, 0, 0.6663], ["S", "2c", 0, 0, 0.5]], "relaxed_in": "r²SCAN+rVV10", "starting_structure": "a calculated one from the Alexandria database"}, "values": {"filled_shells": {"La 5d": {"electrons_per_atom": 2.0, "centre_eV": null, "lower_mark_eV": null, "upper_mark_eV": -0.4}, "La 4f": {"electrons_per_atom": 0.2, "centre_eV": -2.44, "lower_mark_eV": -4.7, "upper_mark_eV": -0.2}, "P 3p": {"electrons_per_atom": 3.7, "centre_eV": -2.71, "lower_mark_eV": -3.5, "upper_mark_eV": -2.4}, "Se 4p": {"electrons_per_atom": 4.5, "centre_eV": -4.2, "lower_mark_eV": -4.9, "upper_mark_eV": -3.3}, "S 3p": {"electrons_per_atom": 4.5, "centre_eV": -4.63, "lower_mark_eV": -5.2, "upper_mark_eV": -3.9}}, "states_at_the_fermi_level_per_eV_per_atom": 0.4, "mean_states_per_eV_per_atom_in_ranges_from_the_fermi_level": {"−1.5 to 0 eV": 0.22, "−0.3 to 0 eV": 0.38, "0 to 0.3 eV": 0.47, "0 to 1.5 eV": 0.8}, "shares_at_the_fermi_level_percent": {"La 5d": 74, "La 4f": 14, "Se 4p": 4, "P 3p": 2, "S 3p": 1, "the rest": 5}, "states_at_the_fermi_level_per_eV_per_atom_of_its_element": {"La 5d": 0.59, "La 4f": 0.12, "P 3p": 0.06, "Se 4p": 0.061, "S 3p": 0.039}}, "ground_state": {"method": "r²SCAN+rVV10", "program": "our DFT code", "energy_above_hull_meV_per_atom": 2, "magnetic_order": "none"}, "notes_on_the_results": {"notes": ["Part of La 5d lies far down, among the s bands, which pull its lower mark down to −8.9 eV, and can pull its centre too, which comes out at −3.23 eV, so neither is given as a value.", "Within 1.5 eV of the Fermi level the density of states, per eV and atom and averaged over about 0.1 eV, is highest (2.17) at the upper end of that range. Unaveraged, it is under 0.002, as in a gap or a very light band, from about −2.13 to −1.48 eV."]}, "run_times": {"this_property": ["Our DFT code, r²SCAN+rVV10 single point with density of states (12 atoms, 405 k-points, 2,048-point k-mesh for the density of states): 2.0 min on 16 vCPUs (AMD EPYC)."]}}